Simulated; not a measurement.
{"formula": "C14H10N2O2", "space_group": "P-1", "property": "orbital make-up of the electronic states", "method": {"name": "r²SCAN+rVV10, with Löwdin's projections of the states", "program": "our DFT code", "known_error": "In our tests on 61 crystals, our DFT code and VASP agreed within 0.05 eV on a centre and 1 point on a share nine times in ten, but another choice of orbitals often changes a share by 10 to 60% of itself, and typically moves a centre by 0.1 eV, or by 0.3 for an early metal's d and 0.7 for a metal's p."}, "notes": ["Our DFT code projects the states on free atoms' orbitals, made orthogonal by Löwdin's method, and our own script averages over energy, so counts and shares are approximate.", "A shell's centre is the mean energy of the middle 80% of its filled states, over all its element's atoms, and its marks are the means around their 10% and 90% points. Its count includes its share of the bonds, so a formally empty shell has one too.", "Energies are from the valence-band top, and states are counted down to −12 eV. A shell may have gaps between its marks, so its centre is a mean and needn't be a level. Weight in a distant band can pull a mark far out, and the centre too.", "The shares of the highest filled and the lowest empty state are means over any states that are degenerate with them. Those within 0.3 eV can differ, since a flatter band nearby can outweigh that state.", "The rest of the states lies in shells that aren't named, such as most elements' outer s, or in no orbital, as between the atoms."], "caution": "Some of these results are doubtful; see the notes after them.", "structure": {"cell": {"a": 8.011, "b": 8.831, "c": 8.896, "alpha": 120.05, "beta": 100.33, "gamma": 89.68}, "sites": [["C", "2i", 0.0177, 0.2023, 0.306], ["C", "2i", 0.0393, 0.7059, 0.7815], ["C", "2i", 0.0525, 0.9647, 0.7564], ["C", "2i", 0.1679, 0.7845, 0.9313], ["C", "2i", 0.222, 0.3358, 0.9237], ["C", "2i", 0.2397, 0.9535, 0.993], ["C", "2i", 0.2652, 0.2098, 0.9854], ["C", "2i", 0.2944, 0.3016, 0.7624], ["C", "2i", 0.3087, 0.7814, 0.4524], ["C", "2i", 0.3693, 0.0708, 0.1379], ["C", "2i", 0.3819, 0.2246, 0.1258], ["C", "2i", 0.3975, 0.6351, 0.618], ["C", "2i", 0.4143, 0.789, 0.601], ["C", "2i", 0.4705, 0.0653, 0.2778], ["H", "2i", 0.0192, 0.4255, 0.2697], ["H", "2i", 0.0098, 0.0435, 0.6979], ["H", "2i", 0.083, 0.3349, 0.8938], ["H", "2i", 0.1194, 0.2622, 0.422], ["H", "2i", 0.2137, 0.7197, 0.0046], ["H", "2i", 0.2528, 0.1688, 0.65], ["H", "2i", 0.2539, 0.3945, 0.7197], ["H", "2i", 0.2705, 0.467, 0.0358], ["H", "2i", 0.4337, 0.317, 0.7942], ["H", "2i", 0.4595, 0.9532, 0.2953], ["O", "2i", 0.2986, 0.5054, 0.5186], ["O", "2i", 0.4965, 0.3645, 0.2403], ["N", "2i", 0.1795, 0.0413, 0.9034], ["N", "2i", 0.223, 0.7767, 0.3297]], "relaxed_in": "r²SCAN+rVV10", "starting_structure": "a measured one from the Crystallography Open Database"}, "values": {"filled_shells": {"C 2p": {"electrons_per_atom": 2.6, "centre_eV": -5.73, "lower_mark_eV": -9.8, "upper_mark_eV": -2.0}, "H 1s": {"electrons_per_atom": 0.7, "centre_eV": -6.17, "lower_mark_eV": -10.7, "upper_mark_eV": -3.8}, "O 2p": {"electrons_per_atom": 4.2, "centre_eV": -4.84, "lower_mark_eV": -8.3, "upper_mark_eV": -1.9}, "N 2p": {"electrons_per_atom": 3.2, "centre_eV": -5.12, "lower_mark_eV": -9.0, "upper_mark_eV": -2.8}}, "shares_within_0.3_eV_of_the_valence_band_top_percent": {"C 2p": 86, "N 2p": 6, "O 2p": 4, "H 1s": 2, "the rest": 1}, "shares_within_0.3_eV_of_the_conduction_band_bottom_percent": {"C 2p": 77, "N 2p": 12, "O 2p": 8, "the rest": 3}, "shares_of_the_highest_filled_state_percent": {"C 2p": 89, "N 2p": 4, "O 2p": 4, "H 1s": 2, "the rest": 1}, "shares_of_the_lowest_empty_state_percent": {"C 2p": 77, "N 2p": 11, "O 2p": 8, "H 1s": 1, "the rest": 4}}, "ground_state": {"method": "r²SCAN+rVV10", "program": "our DFT code", "energy_above_hull_meV_per_atom": 248, "magnetic_order": "none"}, "notes_on_the_results": {"notes": ["What a shell has below the lowest energy that is counted, as in the 2s bands of N, O and F, is left out, so its count can be short. That limit may run through a band here, so the marks and centres of H 1s may depend on it.", "The remaining notes are on the crystal's structure and ground state.", "Its volume ends 7% smaller than in the measured structure from which it began. The calculation leaves out thermal and zero-point expansion.", "In our tests on crystals of molecules, so narrow a gap in r²SCAN+rVV10 was typically 25 to 40% narrower than HSE06's, which may itself be too narrow."]}, "run_times": {"this_property": ["Our DFT code, r²SCAN+rVV10 single point with density of states (56 atoms, 4×4×4 k-mesh, 448-point k-mesh for the density of states): 4.9 min on 16 vCPUs (Intel Xeon)."]}}